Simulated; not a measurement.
{"formula": "K3LaNd2Te6", "space_group": "C2/m", "property": "refractive index and optical absorption", "method": {"name": "r²SCAN+rVV10 by independent particles, moved to HSE06's gap, without excitons, local fields, phonons or spin–orbit coupling", "program": "our DFT code", "known_error": "We have no test with 4f electrons held in the core, and in our tests on 54 other crystals with direct gaps over 1.2 eV, it missed the refractive index measured below the gap by 3% on average."}, "notes": ["If p, d or f levels of Te form a band edge, spin–orbit coupling mixes them, which can brighten a weak or forbidden transition, though not one that parity forbids, and can shrink the spread between polarisations. The 4f electrons of Nd are held in the core, so every transition from or to them is missing, and the real crystal can absorb light below these onsets. r²SCAN+rVV10 misplaces the f levels of La, so the transitions from or to them are unreliable.", "The onsets share the error of HSE06's gap. In our tests on six semiconductors with 4f electrons in the core, HSE06's gap was narrower than the measured one, mostly an edge of absorption, by 0.35 eV on average and by up to 0.6.", "Coordinates of k are in the reciprocal axes of the conventional cell.", "The remaining notes are on the crystal's structure and ground state.", "Nd is calculated as trivalent, with its 4f electrons held in the core, so their moment and levels are left out. Its PAW file is pslibrary's, regenerated with an added f projector that was set by agreement with VASP.", "The gap in r²SCAN+rVV10 is typically 20 to 30% too narrow, by our tests.", "With spin–orbit coupling a gap in r²SCAN+rVV10 is usually too narrow, so it needn't be nearer the real one than the gap without.", "The ground state's values with spin–orbit coupling are our DFT code's without it, plus the changes that VASP finds in r²SCAN, since our DFT code can't add it with our PAW files that hold 4f electrons in the core."], "caution": "Some of these results are doubtful; see the notes after them.", "structure": {"cell": {"a": 7.997, "b": 13.851, "c": 8.528, "beta": 108.22}, "sites": [["K", "2a", 0, 0, 0], ["K", "4g", 0, 0.3344, 0], ["La", "2d", 0, 0.5, 0.5], ["Nd", "4h", 0, 0.1668, 0.5], ["Te", "4i", 0.2356, 0, 0.719], ["Te", "8j", 0.2418, 0.3314, 0.7193]], "relaxed_in": "r²SCAN+rVV10", "starting_structure": "a calculated one from the Alexandria database"}, "values": {"refractive_index_at_long_wavelengths": 2.49, "electronic_permittivity": 6.18, "refractive_index_at_589_nm": 2.81, "refractive_index_at_589_nm_by_polarisation": {"perpendicular to the ab plane": 2.6, "along b": 2.91, "along a": 2.91}, "birefringence_at_long_wavelengths": 0.174, "birefringence_at_589_nm": 0.313, "abbe_number": null, "onset_of_direct_absorption_at_1_per_μm_eV": 2.67, "onset_above_band_gap_eV": 0.69, "onset_of_direct_absorption_at_10_per_μm_eV": 2.81, "direct_absorption_at_589_nm_per_μm": 0, "efficiency_of_an_ideal_solar_cell_0.5_μm_thick_by_direct_absorption_percent": 6.6}, "ground_state": {"method": "r²SCAN+rVV10", "program": "our DFT code", "energy_above_hull_meV_per_atom": 0, "magnetic_order_without_4f_moments": "none"}, "notes_on_the_results": {"notes": ["Every transition is moved up by 0.38 eV, which makes the least direct gap 2.48 eV, as in HSE06. The band gap in HSE06 is 1.98 eV, and without phonons nothing is absorbed between the two.", "The transition across r²SCAN+rVV10's least direct gap, at a point near k = (0, 0.83, 0), is forbidden or nearly so: its Kane energy 2|p|²/m is under 0.01 eV. The first transition at that point whose mean Kane energy is 1 eV or more lies 0.40 eV higher.", "Some polarisation reaches 1 per μm at 2.67 eV, and at 2.79 eV all of them do, a spread of 0.12 eV. The first polarisation lies along a and the last perpendicular to the ab plane, 88° apart.", "Up to 9 eV, the mean ε₂, smoothed by 0.1 eV, has peaks of 11 at 3.1 eV and 9.0 at 5.3 eV.", "The mean index rises by 0.4495 from 656 to 486 nm, for an Abbe number of 4.0, which doesn't count, since the crystal absorbs at or near those wavelengths.", "Sunlight (AM1.5G) offers 15.0 mA/cm² above the band gap of 1.98 eV, of which a film 500 nm thick on a mirror, with no reflection at its front, absorbs 4.4 by direct transitions. With only the radiative loss of a perfect absorber with that gap, a film's efficiency would be 6.6%. With so indirect a gap a real film also absorbs with a phonon's help, as silicon does, and could be far more efficient.", "Spin–orbit coupling, which is left out, narrows the least direct gap by an estimated 0.12 eV, and may move the onsets by as much.", "The remaining notes are on the crystal's structure and ground state.", "The ground state's band edges weren't searched for again with spin–orbit coupling, so its gap with that may be too wide."]}, "run_times": {"this_property": ["Our DFT code, HSE06 single point with band energies (12 atoms, 3×3×3 k-mesh, bands at 8 k-points): 5.0 min on 16 vCPUs (Intel Xeon).", "Our DFT code, r²SCAN+rVV10 single point with independent-particle optics (12 atoms, 36 k-points, 176 bands, k·p interpolation between the k-points): 4.2 min on 4 vCPUs (Intel Xeon).", "Our DFT code, r²SCAN+rVV10 single point with independent-particle optics (12 atoms, 36 k-points, 1 k-point for the optics, 48 empty bands): 1.7 min on 4 vCPUs (Intel Xeon).", "Together these used 1.7 vCPU-hours."]}}